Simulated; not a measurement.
{"formula": "MgNi2Zn", "space_group": "Fm-3m", "property": "plasma frequency and Fermi velocity", "method": {"name": "r²SCAN", "program": "The DFT code and BoltzTraP2 26.3.1", "known_error": "In our tests on 28 metals, its plasma frequencies missed the measured ones by 13% in the median and were mostly too high, most of all in the magnets Fe and FeSn, at 1.7 and 2.6 times the measured."}, "notes": ["BoltzTraP2 interpolated the bands from 145 irreducible k-points. The sums over the Fermi surface are at 300 K, without spin–orbit coupling. The plasma frequency is Drude's, unscreened. All electrons are taken to have one mean free path λ, which isn't calculated. Correlations that make electrons heavier are left out.", "These are the figures of the magnetic order that is given, and can change much with that order."], "caution": "The crystal's structure or ground state is in some doubt; see the notes after the results.", "structure": {"cell": {"a": 5.836}, "sites": [["Mg", "4a", 0, 0, 0], ["Ni", "8c", 0.25, 0.25, 0.25], ["Zn", "4b", 0.5, 0.5, 0.5]], "relaxed_in": "r²SCAN", "starting_structure": "a calculated one from the Alexandria database"}, "values": {"plasma_frequency_eV": 6.18, "rms_fermi_velocity_1e5_m_per_s": 7.48, "resistivity_times_mean_free_path_1e-16_ohm_m2": 10.1, "spin_polarisation_of_current_percent": 43}, "ground_state": {"method": "r²SCAN", "program": "dft", "energy_above_hull_meV_per_atom": 50, "magnetic_order": "ferromagnetic"}, "notes_on_the_results": {"notes": ["The mean plasma frequency is 5.21 eV for the majority spin and 3.31 eV for the minority spin, which add in squares. In these sums the two spins have 0.23 and 0.10 states per eV and atom, with root-mean-square velocities of 7.56 and 7.28 × 10⁵ m/s. With one relaxation time, the current's spin polarisation is 43%, in favour of the majority spin.", "The remaining notes are on the crystal's structure and ground state.", "DFT often gives a metal weak moments that the real one lacks, so this one's may not be real."]}, "run_times": {"this_property": ["r²SCAN single point with band energies, 3 runs (4 atoms, 16×16×16 k-mesh, spin-polarised): from 16 s (bands at 56 k-points) to 27 s (bands at 320 k-points) on 4 vCPUs (Intel Xeon), summing to 60 s.", "BoltzTraP2, band interpolation and Boltzmann transport, 2 runs (4 atoms, 8 bands): 14 s (56 irreducible k-points) and 14 s (145 irreducible k-points) on 4 vCPUs (Intel Xeon).", "Together these used 5.9 vCPU-minutes."]}}